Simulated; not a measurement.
{"formula": "Na5CaTaP4", "space_group": "Cc", "property": "spin–orbit splittings at the band edges", "method": {"name": "r²SCAN with spin–orbit coupling", "program": "dft", "known_error": "In our tests on 11 semiconductors with no atom heavier than tellurium, r²SCAN's split-off energies were typically 5% under the measured ones (in Carrier and Wei, arXiv:cond-mat/0403409), while its gaps are usually too narrow, and its spin splittings have had only one test against measurement (Sakano et al., arXiv:1205.3005)."}, "notes": ["The bands, and so the gap, were made self-consistent with spin–orbit coupling, with no atom moved.", "Coordinates of k are in the reciprocal axes of the conventional cell.", "The remaining notes are on the crystal's structure and ground state.", "The gap in r²SCAN is typically 20 to 30% too narrow, by our tests."], "values": {"r²SCAN_gap_without_the_coupling_eV": 1.72, "r²SCAN_gap_with_the_coupling_eV": 1.72, "valence_top_at": "near k = (0.54, 0.04, 0.35)", "conduction_bottom_at": "Γ", "valence_spin_splitting_meV": 3, "conduction_spin_splitting_meV": 0, "conduction_spin_splitting_coefficient_α_eV_Å": 0.06}, "structure": {"cell": {"a": 9.205, "b": 15.996, "c": 7.183, "beta": 91.61}, "sites": [["Na", "4a", 0, 0.0338, 0], ["Na", "4a", 0.0094, 0.359, 0.3321], ["Na", "4a", 0.2271, 0.4303, 0.8032], ["Na", "4a", 0.2873, 0.0707, 0.3471], ["Na", "4a", 0.3018, 0.2663, 0.497], ["Ca", "4a", 0.2063, 0.2359, 0.0047], ["Ta", "4a", 0.0067, 0.1661, 0.6107], ["P", "4a", 0.0007, 0.3073, 0.7211], ["P", "4a", 0.01, 0.1711, 0.2793], ["P", "4a", 0.2165, 0.0981, 0.7355], ["P", "4a", 0.2878, 0.401, 0.1976]], "relaxed_in": "r²SCAN", "starting_structure": "a guess, made by putting other elements into another crystal's structure, and relaxing or resizing it with learned potentials"}, "ground_state": {"method": "r²SCAN", "program": "dft", "energy_above_hull_meV_per_atom": 0, "magnetic_order": "none"}, "notes_on_the_results": {"notes": ["Without the coupling, neither edge is a threefold level that lies clear of the other bands, so no split-off energy is given.", "Spins at the valence edge: the band's two branches lie 3.0 meV apart. The edge is a valley away from the k-points at which time reversal makes them meet, so it has no linear coefficient.", "Spins at the conduction edge: the band's two branches lie within 1 meV of each other. Near Γ they part by 2αk, with a linear coefficient α of 0.06 eV Å roughly along [1 0 2] and next to nothing across it. The spins keep mostly to one axis, along [0 1 0]. Their component along it makes up 93% of their squared length, with each direction of k weighted by its splitting squared. Rashba's pattern makes up 48% of the spins' squared length, with the same weights."]}, "run_times": {"this_property": ["r²SCAN+SOC single point with band energies (22 atoms, 24 k-points, with a search for the band edges over many further k-points): 2.7 min on 16 vCPUs (Intel Xeon)."]}}